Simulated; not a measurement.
{"formula": "KNa3Au2Sb2", "space_group": "Pm", "property": "effective masses", "method": {"name": "r²SCAN+rVV10 without spin–orbit coupling or phonons, as the bare bands' conductivity masses, averaged over each edge's carriers at 300 K", "program": "The DFT code and BoltzTraP2 26.3.1", "known_error": "In our tests against HSE06 with spin–orbit coupling, r²SCAN's mean masses were 8% off for the electrons of 12 semiconductors and 13% off for the holes of nine, which were mostly too light."}, "notes": ["A carrier's mass is the harmonic mean over directions.", "The distance to the next band is the least at one k-point, among the states within 0.1 eV of the edge.", "Spin–orbit coupling on its heavy atoms can change the masses markedly.", "Coordinates of k are in the reciprocal axes of the conventional cell.", "The remaining notes are on the crystal's structure and ground state.", "Without spin–orbit coupling, a narrow gap in r²SCAN+rVV10 of a compound of Sb, Te, Hg or Tl can be too wide as well as too narrow.", "With spin–orbit coupling a gap in r²SCAN+rVV10 is usually too narrow, so it needn't be nearer the real one than the gap without."], "structure": {"cell": {"a": 5.863, "b": 5.923, "c": 6.429, "beta": 103.01}, "sites": [["K", "1a", 0, 0, 0], ["Na", "1a", 0.3685, 0, 0.6616], ["Na", "1b", 0.071, 0.5, 0.3189], ["Na", "1b", 0.699, 0.5, 0.6452], ["Au", "2c", 0.5422, 0.2531, 0.1614], ["Sb", "1a", 0.8106, 0, 0.4618], ["Sb", "1b", 0.2622, 0.5, 0.8605]], "relaxed_in": "r²SCAN+rVV10", "starting_structure": "a calculated one from the Open Quantum Materials Database"}, "values": {"electron_mass_mₑ": 0.23, "electron_masses_by_direction_mₑ": {"along b": 0.11, "at 5° from the normal to the ab plane": 0.39, "at 5° from a": 0.96}, "electron_density_of_states_mass_mₑ": 0.34, "effective_density_of_conduction_states_at_300_K_per_cm3": 4.9e+18, "conduction_bottom_at": "Γ", "distance_to_the_next_conduction_band_eV": 0.6, "hole_mass_mₑ": 0.79, "hole_masses_by_direction_mₑ": {"at 13° from the normal to the bc plane": 1.9, "across that direction": 0.61}, "hole_density_of_states_mass_mₑ": 0.88, "effective_density_of_valence_states_at_300_K_per_cm3": 2.1e+19, "valence_top_at": "zone-boundary point k = (0.5, 0, −0.5)", "distance_to_the_next_valence_band_eV": 0.15}, "ground_state": {"method": "r²SCAN+rVV10", "program": "dft", "energy_above_hull_meV_per_atom": 18, "magnetic_order": "none"}, "run_times": {"this_property": ["r²SCAN+rVV10 single point with band energies, 5 runs (8 atoms, 120 k-points): from 15 s (bands at 75 k-points) to 32 s (bands at 258 k-points) on 16 vCPUs (Intel Xeon), summing to 2.0 min.", "BoltzTraP2, band interpolation and Boltzmann transport (8 atoms, 3 bands, 597 irreducible k-points): 6 s on 4 vCPUs (AMD EPYC).", "Together these used 32 vCPU-minutes."]}}